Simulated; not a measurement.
{"formula": "GeSi3", "space_group": "P-4m2", "property": "a dopant's or impurity's charge states, levels and formation energy", "of": {"defect": "P on Si's site", "site": ["Si", "1c", 0.5, 0.5, 0.5]}, "series": ["Guests on Si's site in GeSi3 (P-4m2)", "P on Si's site in different crystals"], "results": {"r²SCAN": {"method": {"name": "r²SCAN supercell at one k-point, searched from several starting structures in PBEsol, corrected for its size, and set against HSE06's band edges, with the energies of the states that are stable or nearly so from a larger supercell of 96 atoms at four k-points", "program": "VASP 6.6.1 for the supercells and the alignment of the band edges, and our DFT code for the host's permittivities, gap in HSE06 and competing phases, with our own scripts for the search, the relaxations and the size correction", "known_error": "As it's run here, 16 levels of single donors were 0.12 eV from measured ones on average, or 39% of their mean depth. It gave no value for 4 more, which may be the harder ones. For impurities of all sorts it missed our pass mark in Ge, since it lacked over a fifth of the levels and it often mistook the change from one guest to another: 29 levels were 24% of the gap off on average, and mostly too high. The tests of the method as it's run here weren't blind: the calculation, and our rules for which values count, were refined after results on those cases had been seen, though nothing was fitted to them. With earlier builds and no larger supercell, a blind test missed our pass mark on 20 donors, whose depths were 0.15 eV from measured ones on average (75% of the mean depth). Formation energies were checked only for 8 interstitial 3d metals in Si, and were 0.43 eV (16%) from measured ones on average, and mostly too low.", "formation_energies": "They are VASP's, all lowered by 0.01 eV, which is our DFT code's difference from it on single points at a charge of +1, each with its own elements. That is because VASP's PAW files here are lighter."}, "values": {"host_band_gap_in_HSE06_eV": 0.92, "stable_charges": [1, 0], "further_charges_may_be_stable": true, "transition_levels": [{"charges": "+1/0", "rests_on": "a hydrogen-like model with r²SCAN's band mass", "above_valence_band_eV": 0.9, "below_conduction_band_eV": 0.03, "kind": "shallow donor"}], "formation_energy_with_fermi_level_at_valence_band_top_eV": {"+1": -0.14, "0": 0.76}, "formation_energy_with_fermi_level_in_mid_gap_eV": 0.32, "growth_for_these_energies": {"favours_the_defect": "most", "chemical_potentials_from_elements_at_0_K_eV": {"P": -0.36, "Si": 0.0}, "in_equilibrium_with": ["the phases into which the crystal would decompose, in its place", "elemental Si", "solid SiP from the Materials Project"]}}, "bader_charges": {"method": "Bader's partition of r²SCAN's density in our DFT code, on VASP's structures and spins, in units of e. They are usually much smaller than formal charges.", "doubt": "For this defect, or for many in silicon, our DFT code warned of the partition, or left some electrons in basins without a nucleus. So all these charges may be far off.", "by_the_cell's_charge": {"+1": {"guest": -1.57, "atom_that_it_replaces": 0.05, "nearest_neighbours": [{"element": "Si", "count": 4, "mean_charge": 0.5, "in_the_perfect_crystal": 0.16}]}}}, "second_code": {"method": "Our DFT code repeated the stable states in r²SCAN as single points on VASP's structures and spins, with its own PAW files and its own energies of the elements. It then searched each for a lower electronic state, with the spin free and the atoms held. The structures, the band edges, any change in a larger supercell and any hydrogen-like estimate are taken from the first calculation, so those aren't checked.", "formation_energy_from_the_elements_in_mid_gap": {"VASP_eV": -0.03, "dft_eV": -0.04}, "search_by_charge": {"+1": "It found no state more than 0.05 eV lower."}}}, "HSE06": {"method": {"name": "HSE06 supercell at one k-point, with the atoms relaxed from where r²SCAN left them after a search in PBEsol, and corrected for its size, with r²SCAN's changes of energy in a larger supercell of 96 atoms at four k-points", "program": "Our DFT code, after the semilocal runs in VASP 6.6.1, with our own scripts for the search, the relaxations and the size correction", "known_error": "As it's run here, 19 levels of single donors were 0.10 eV from measured ones on average, or 32% of their mean depth. It gave no value for 1 more, which may be the harder ones. For impurities of all sorts it missed our pass mark in Ge, since it lacked over a fifth of the levels and it often mistook the change from one guest to another: 30 levels were 24% of the gap off on average, and mostly too high. The tests of the method as it's run here weren't blind: the calculation, and our rules for which values count, were refined after results on those cases had been seen, though nothing was fitted to them. With an earlier build of VASP, no larger supercell and the atoms held, a blind test missed our pass mark on 20 donors, whose depths were 0.13 eV from measured ones on average (59% of the mean depth)."}, "values": {"host_band_gap_eV": 0.91, "stable_charges": [1, 0], "further_charges_may_be_stable": true, "transition_levels": [{"charges": "+1/0", "rests_on": "a hydrogen-like model with r²SCAN's band mass", "above_valence_band_eV": 0.88, "below_conduction_band_eV": 0.03, "kind": "shallow donor"}]}, "second_code": {"method": "For a random sample, VASP repeated this study in HSE06 with its own PAW files, from the same structures of r²SCAN's, which it relaxed. It shares the host's gap, the step from the supercell's k-point to the valence-band top, the permittivity and r²SCAN's changes in a larger supercell. It tried only the spins that r²SCAN had, and made no search for a lower state.", "formation_energy_from_the_elements_in_mid_gap": {"dft_eV": -0.03, "VASP_eV": -0.02}, "result": "Neither code has a settled deep level."}}, "DD-RSH-CAM": {"method": {"name": "DD-RSH-CAM supercell at one k-point, with the atoms relaxed from where r²SCAN left them after a search in PBEsol, and corrected for its size, with r²SCAN's changes of energy in a larger supercell of 96 atoms at four k-points", "program": "Our DFT code, after the semilocal runs in VASP 6.6.1, with our own scripts for the search, the relaxations and the size correction", "known_error": "As it's run here, 20 levels of single donors were 0.15 eV from measured ones on average, or 50% of their mean depth, and mostly too deep. For impurities of all sorts it missed our pass mark in Ge, since it lacked over a fifth of the levels and it often mistook the change from one guest to another: 30 levels were 23% of the gap off on average, and mostly too high. The tests of the method as it's run here weren't blind: the calculation, and our rules for which values count, were refined after results on those cases had been seen, though nothing was fitted to them. With an earlier build of VASP, no larger supercell and the atoms held, a blind test missed our pass mark on 17 donors, whose depths were 0.19 eV from measured ones on average (79% of the mean depth)."}, "values": {"host_band_gap_eV": 0.86, "stable_charges": [1, 0], "further_charges_may_be_stable": true, "transition_levels": [{"charges": "+1/0", "rests_on": "a hydrogen-like model with r²SCAN's band mass", "above_valence_band_eV": 0.83, "below_conduction_band_eV": 0.03, "kind": "shallow donor"}]}, "second_code": {"method": "For a random sample, VASP repeated this study in DD-RSH-CAM with its own PAW files, from the same structures of r²SCAN's, which it relaxed. It shares the host's gap, the step from the supercell's k-point to the valence-band top, the permittivity and r²SCAN's changes in a larger supercell. It tried only the spins that r²SCAN had, and made no search for a lower state.", "result": "Neither code has a settled deep level."}}}, "agreement": "The functionals r²SCAN, HSE06 and DD-RSH-CAM agree that this defect can turn positive (a donor level), and that it is stable at a charge of +1 and 0. A level counts here however deep it is, and needn't dope the crystal. Further charges may be stable in each. The one level that can be compared is (+1/0): r²SCAN, HSE06 and DD-RSH-CAM make it shallow by the same hydrogen-like model, and differ by 1% of the gap. These results aren't independent: the hybrids start from r²SCAN's structures and spins, or from each other's, and try no other charge, and r²SCAN takes HSE06's band edges.", "formation_energy_from_the_elements_in_mid_gap": {"about": "The guest comes from its element at 0 K, and any atom that it replaces returns to its own, so no compound limits their chemical potentials. The Fermi level is in the middle of HSE06's gap, and each method has its own lowest charge there. The elements have r²SCAN's structures and magnetic orders in each method, but for weak moments and moves worth under 0.05 eV, and any change that r²SCAN found in a larger supercell is added in each. Unless it's noted otherwise, the r²SCAN and rev-vdW-DF2 values are VASP's, shifted by our DFT code's difference from it on single points in r²SCAN. The HSE06 value comes from the same code and supercells as its levels, with no dispersion forces. The rev-vdW-DF2 value comes from single points in VASP on r²SCAN's structures and spins, at each charge within 0.5 eV of the lowest in r²SCAN. HSE06's and rev-vdW-DF2's formation energies haven't been checked against measurements.", "r²SCAN": {"program": "VASP, shifted towards our DFT code", "charge": 1, "energy_eV": -0.04}, "HSE06": {"program": "our DFT code", "charge": 1, "energy_eV": -0.03, "by_charge_with_fermi_level_at_valence_band_top_eV": {"+1": -0.49}}, "rev-vdW-DF2": {"program": "VASP, shifted towards our DFT code", "charge": 1, "energy_eV": 0.0}, "agreement": {"on_the_sign": "too near zero to tell", "spread_eV": 0.04}}, "explaining_quantities": {"about": "These are for the first supercell, and the charges that came out stable, except those whose energy is only an estimate. Each functional relaxes from the last one's structure, and stops once it's predicted to gain under 8 meV more (16 in r²SCAN, after its first step), so distances may be a few hundredths of an Å off its own minimum, or still the last one's. One k-point can split bonds that should be equal, by as much as 6% for a soft centre in a narrow gap, and so a splitting of that size doesn't show a real distortion. A guest's move off its site may be false too. Orbitals are Kohn–Sham ones at the supercell's one k-point, which misses the band edges, and count from that functional's own valence-band top with no correction for the cell's charge, so they aren't transition levels. The nearest atoms needn't all be bonded.", "host_band_edges_on_r²SCAN's_structure_with_the_mean_potentials_aligned": {"r²SCAN": {"valence_band_top_eV": 0.0, "conduction_band_bottom_eV": 0.57}, "HSE06": {"valence_band_top_eV": -0.23, "conduction_band_bottom_eV": 0.69}}, "host_static_permittivity_in_r²SCAN_principal_values": [12.4, 12.4, 12.4], "r²SCAN": {"moments_and_shares": "within VASP's atomic spheres", "nearest_atoms_of_the_replaced_atom_Å": {"Si": [2.36, 2.36, 2.36, 2.36]}, "by_charge": {"+1": {"no_atom_moved_in_this_functional": true, "nearest_atoms_Å": {"Si": [2.34, 2.35, 2.35, 2.35]}, "guest_off_its_site_Å": 0.0, "largest_move_of_a_host_atom_Å": 0.03, "the_cell's_moment_μB": 0, "highest_filled_orbital": {"eV": -0.31, "percent_on_the_guest": 1}, "lowest_empty_orbital": {"eV": 1.04, "percent_on_the_guest": 8}}}}, "HSE06": {"moments_and_shares": "Hirshfeld's and Voronoi's, in our DFT code", "nearest_atoms_of_the_replaced_atom_Å": {"Si": [2.36, 2.36, 2.36, 2.36]}, "by_charge": {"+1": {"no_atom_moved_in_this_functional": true, "nearest_atoms_Å": {"Si": [2.34, 2.35, 2.35, 2.35]}, "guest_off_its_site_Å": 0.0, "largest_move_of_a_host_atom_Å": 0.03, "the_cell's_moment_μB": 0, "highest_filled_orbital": {"eV": -0.35, "percent_on_the_guest": 1}, "lowest_empty_orbital": {"eV": 1.41, "percent_on_the_guest": 4}}}}, "DD-RSH-CAM": {"moments_and_shares": "Hirshfeld's and Voronoi's, in our DFT code", "nearest_atoms_of_the_replaced_atom_Å": {"Si": [2.36, 2.36, 2.36, 2.36]}, "by_charge": {"+1": {"no_atom_moved_in_this_functional": true, "nearest_atoms_Å": {"Si": [2.34, 2.35, 2.35, 2.35]}, "guest_off_its_site_Å": 0.0, "largest_move_of_a_host_atom_Å": 0.03, "the_cell's_moment_μB": 0, "highest_filled_orbital": {"eV": -0.34, "percent_on_the_guest": 1}, "lowest_empty_orbital": {"eV": 1.32, "percent_on_the_guest": 4}}}}}, "structure": {"host": {"relaxed_in": "r²SCAN", "relaxed_by": "our DFT code", "cell": {"a": 3.886, "c": 5.493}, "sites": [["Ge", "1a", 0, 0, 0], ["Si", "1c", 0.5, 0.5, 0.5], ["Si", "2g", 0, 0.5, 0.2549]], "starting_structure": "an ordered model of a disordered alloy, made by putting other elements into a structure from the Materials Project or the Crystallography Open Database and relaxing it with the learned potential PET-OMat"}, "defect_in_r²SCAN": {"supercell_vectors_Å": [[-3.886, -7.771, -5.493], [3.886, -7.771, 5.493], [-7.771, 3.886, 5.493]], "the_16_nearest_atoms_from_the_guest_by_charge_Å": {"+1": [["Si", 0.0, 1.93, 1.33], ["Si", 0.0, -1.93, 1.33], ["Si", -1.94, 0.01, -1.34], ["Si", 1.93, 0.0, -1.34], ["Ge", -1.92, -1.95, -2.74], ["Ge", 1.92, -1.95, -2.73], ["Ge", 1.96, 1.92, 2.74], ["Ge", -1.92, 1.96, -2.74], ["Ge", -1.95, -1.92, 2.74], ["Ge", 1.93, 1.95, -2.74], ["Ge", -1.95, 1.93, 2.74], ["Ge", 1.96, -1.92, 2.74], ["Si", -3.88, 0.01, 0.03], ["Si", 3.88, -0.01, 0.01], ["Si", -0.01, -3.88, -0.02], ["Si", 0.01, 3.89, -0.02]]}}}, "notes": {"on all the methods": ["Charges from +1 to −1 were calculated, in a supercell of 48 atoms whose images lie 10.3 Å apart. There, at one mean-value k-point, away from Γ, VASP relaxed 26 defect structures with PBEsol, and then, with r²SCAN, the best at each charge that the defect held. A relaxation stops, often at its first step in the second functional, once it is predicted to gain under 4 meV more in the first or 8 meV in the second (16 after its first step), and that gain is counted. One that runs out of steps may have up to 50 meV left. The size correction (after Kumagai and Oba) uses a static permittivity of 12.4. Of the structures in PBEsol, 8 began from random distortions on the reported site, at charges of +1 and 0. Where PBEsol left other forms near the best there, the lowest few were relaxed in r²SCAN too. That stage found no clearly lower state that is counted. Each of two sites of Si had its own search through the charges. The numbers here are for the site Si1, on which the defect costs least in r²SCAN, to within 0.05 eV, at a charge of +1.", "At a charge of +1, it has 4 Si at 2.35 Å, where Si had 4 Si at 2.36 Å.", "At a charge of −1 the extra electrons spread widely from each of the search's usual starting structures that settled in PBEsol, whose conduction band lies too low. So three distorted starting structures were relaxed again at a k-point where that band lies 0.15 eV higher. None gave a settled structure with those electrons localised in the gap. A DX centre isn't ruled out.", "The levels on the other site are only for information, and are from r²SCAN's energies in the first supercell, counted from HSE06's valence-band top. On Si2 it costs 0.03 eV more in mid-gap, and has (+1/0) shallow, about 0.029 eV from the conduction-band bottom by a hydrogen-like model.", "Only the nearest neighbours are listed, so longer bonds may be left out.", "An element's sites are numbered in the order in which the structure lists them.", "Every value leaves out spin–orbit coupling, which in r²SCAN narrows the host's gap by 0.04 eV (7%).", "The host was relaxed with its symmetry kept. On a coarser k-mesh that both codes took, VASP's gap with the supercell's PAW files differs from our DFT code's in HSE06 by +0.010 eV (+1.1%), and in DD-RSH-CAM by +0.031 eV (+3.5%).", "DD-RSH-CAM's share of exact exchange comes from the electronic permittivity in r²SCAN, and wasn't made self-consistent. Fitted to the screening in the random-phase approximation on r²SCAN's bands, its inverse range is 1.23 Å⁻¹.", "The search can still miss a lower structure. In 91 settled defects of a random sample, twelve further random starting structures at each charge that they held lowered the least energy at some Fermi level by over 0.1 eV in 11, in r²SCAN's first supercell. The median of those falls was 0.4 eV (17% of the gap), and the largest 1.9 eV. Counting unstable charges too, 27 of 424 states fell by over 0.1 eV. This record's values include no such further random structures.", "To scale any error here, 0.1 eV is 11% of this crystal's gap in HSE06. The tests and other runs of ours that the methods' notes cite mostly used earlier builds of the programs."], "on r²SCAN": ["Aligned by the mean electrostatic potential, HSE06's valence-band top lies 0.23 eV below r²SCAN's, and its conduction-band bottom 0.12 eV above r²SCAN's, whose gap is 0.57 eV with the supercell's settings. Unless it is said below, a deep level stays put while those edges move, so its depth changes by that edge's shift.", "With r²SCAN, VASP also relaxed the states that are stable or nearly so in a larger supercell, of 96 atoms whose images lie 13.5 Å apart, and corrected them likewise. That changed their energies by +0.01 eV at +1. In that cell they and the perfect crystal were last relaxed with four k-points in place of one, which by itself changed their energies by up to 0.01 eV. The results include those changes, while the structures are the first cell's. Any other charge takes the change of the nearest one that was repeated. Counting from the valence-band top, the first cell alone gave (+1/0) shallow, about 0.029 eV from the conduction-band bottom by a hydrogen-like model.", "The level (+1/0) is shallow: no deeper state of its electron was found by a search that began in PBEsol, and a hydrogen-like model with a calculated band mass of 0.33 free-electron masses binds it by roughly 0.029 eV.", "These energies put the crystal 8 meV per atom above its competing phases of other formulas, which is within the functional's error, so it is taken as level with them, which narrows the chemical potentials' range or fixes them.", "With the Fermi level at the valence-band top, the formation energy is 2.57 eV at a charge of −1. By these runs that charge is never stable, and in a larger cell the defect may not keep it.", "With the Fermi level less than 0.14 eV above the valence-band top its energy is below zero, so it would form until it had pushed the Fermi level back.", "The chemical potentials rest on energies at 0 K in r²SCAN, by our DFT code, of the elements, the host and any competing phases, each relaxed within its symmetry and searched for lower magnetic states in small cells. Those phases were picked from lists of known and predicted crystals by earlier calculations and learned potentials' estimates, so one may have been missed. Unmeasured cells that seem to be only the host with a little of the guest weren't counted."], "on HSE06": ["Our DFT code then relaxed the perfect cell and three of the defect's structures in HSE06, on the same lattice. The perfect cell's atoms hardly moved. The valence-band top and the gap of 0.91 eV are HSE06's by our DFT code for the crystal's own cell, whose atoms were relaxed likewise, but on a k-mesh and with its symmetry kept. That narrowed the gap by 0.01 eV.", "At each structure's end our DFT code searched for a lower electronic state, with the net spin free. The atoms were held in that search, so it can miss a state that is lower only once they have moved. For the states that count it found none more than 0.03 eV lower.", "With r²SCAN, VASP also relaxed the states that are stable or nearly so in a larger supercell, of 96 atoms whose images lie 13.5 Å apart, and corrected them likewise. That changed their energies by +0.01 eV at +1. In that cell they and the perfect crystal were last relaxed with four k-points in place of one, which by itself changed their energies by up to 0.01 eV. HSE06 wasn't run in that cell, and its energies at those charges are given the same changes. Any other charge takes the change of the nearest one that was repeated.", "As the Fermi level rises through the gap, the defect's charge goes from +1 to 0. (+1/0) is shallow: no deeper state of its electron was found, and a hydrogen-like model with a calculated band mass of 0.33 free-electron masses binds it by roughly 0.029 eV. No negative state was found to be stable in the gap (though the crossing (+1/−1) lies only 0.35 eV inside the conduction band).", "Counting from the valence-band top, the study from r²SCAN's energies, in HSE06's gap of 0.92 eV on r²SCAN's structure, has (+1/0) shallow, about 0.029 eV from the conduction-band bottom by a hydrogen-like model.", "The defect's own relaxation in HSE06 gained 0.00 eV at +1, 0.00 eV at 0 and 0.00 eV at −1.", "A shallow level's depth isn't the hybrid's own, since the model takes the mass and permittivity that the study in r²SCAN used."], "on DD-RSH-CAM": ["Our DFT code then relaxed the perfect cell and three of the defect's structures in DD-RSH-CAM, on the same lattice. The perfect cell's atoms hardly moved. The valence-band top and the gap of 0.86 eV are DD-RSH-CAM's by our DFT code for the crystal's own cell, whose atoms were relaxed likewise, but on a k-mesh and with its symmetry kept. That narrowed the gap by 0.03 eV. DD-RSH-CAM's share of exact exchange falls from 100% at short range to 8% at long range, which is the inverse of the crystal's electronic permittivity, and is half way between at 0.4 Å.", "At each structure's end our DFT code searched for a lower electronic state, with the net spin free. The atoms were held in that search, so it can miss a state that is lower only once they have moved. For the states that count it found none more than 0.03 eV lower.", "With r²SCAN, VASP also relaxed the states that are stable or nearly so in a larger supercell, of 96 atoms whose images lie 13.5 Å apart, and corrected them likewise. That changed their energies by +0.01 eV at +1. In that cell they and the perfect crystal were last relaxed with four k-points in place of one, which by itself changed their energies by up to 0.01 eV. DD-RSH-CAM wasn't run in that cell, and its energies at those charges are given the same changes. Any other charge takes the change of the nearest one that was repeated.", "As the Fermi level rises through the gap, the defect's charge goes from +1 to 0. (+1/0) is shallow: no deeper state of its electron was found, and a hydrogen-like model with a calculated band mass of 0.33 free-electron masses binds it by roughly 0.029 eV. No negative state was found to be stable in the gap (though the crossing (+1/−1) lies only 0.28 eV inside the conduction band).", "Counting from the valence-band top, the study from r²SCAN's energies, in HSE06's gap of 0.9 eV, has (+1/0) shallow, about 0.029 eV from the conduction-band bottom by a hydrogen-like model.", "The defect's own relaxation in DD-RSH-CAM gained 0.00 eV at +1, 0.00 eV at 0 and 0.00 eV at −1.", "A shallow level's depth isn't the hybrid's own, since the model takes the mass and permittivity that the study in r²SCAN used."]}, "run_times": ["HSE06 single point, with a search for lower states, in our DFT code (48 atoms): 65 s on 8 vCPUs (AMD EPYC).", "HSE06 relaxation, with a search for lower states, in our DFT code, 4 runs (48 atoms): 29 to 185 s each on 8 vCPUs (AMD EPYC, Intel Xeon).", "HSE06 band edges of the host in our DFT code (4 atoms): 4 s on 16 vCPUs (AMD EPYC).", "HSE06 relaxation of the host's own cell in our DFT code (4 atoms): 11 s on 8 vCPUs (Intel Xeon).", "HSE06 band edges of the host in our DFT code (4 atoms): 14 s on 8 vCPUs (Intel Xeon).", "DD-RSH-CAM single point, with a search for lower states, in our DFT code (48 atoms): 68 s on 8 vCPUs (AMD EPYC).", "DD-RSH-CAM relaxation, with a search for lower states, in our DFT code, 4 runs (48 atoms): 33 to 331 s each on 8 vCPUs (AMD EPYC, Intel Xeon).", "DD-RSH-CAM band edges of the host in our DFT code (4 atoms): 4 s on 16 vCPUs (AMD EPYC).", "DD-RSH-CAM relaxation of the host's own cell in our DFT code (4 atoms): 11 s on 8 vCPUs (AMD EPYC).", "DD-RSH-CAM band edges of the host in our DFT code (4 atoms): 12 s on 8 vCPUs (Intel Xeon).", "HSE06 single point of a reference in our DFT code, 2 runs (2 to 4 atoms): 7 to 9 s each on 8 vCPUs (AMD EPYC).", "r²SCAN single point, with a search for lower states, in our DFT code, 2 runs (48 atoms): 25 to 73 s each on 8 vCPUs (AMD EPYC, Intel Xeon).", "r²SCAN single point of a reference in our DFT code, 2 runs (2 to 4 atoms): 2 to 3 s each on 8 vCPUs (AMD EPYC)."]}